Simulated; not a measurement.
{"formula": "C4H12CoN2O6S2", "space_group": "P2_1/c", "property": "refractive index and optical absorption", "method": {"name": "r²SCAN+rVV10 by independent particles, moved to HSE06's gap, without excitons, local fields, phonons or spin–orbit coupling", "program": "dft", "known_error": "We have no test on magnets, and in our tests on 54 other crystals with direct gaps over 1.2 eV, it missed the refractive index measured below the gap by 3% on average."}, "notes": ["The onsets share the error of HSE06's gap. In our tests on 44 magnetic insulators of 3d metals, HSE06 missed the measured gap, mostly an edge of absorption, by 0.7 eV on average, and was usually too wide.", "Coordinates of k are in the reciprocal axes of the conventional cell.", "The remaining notes are on the crystal's structure and ground state.", "Without a U, the gap in r²SCAN+rVV10 of a compound with moments on an open d shell can be several times too narrow.", "r²SCAN+rVV10 can choose the wrong magnetic order, or give one to a crystal that really has none."], "caution": "Some of these results are doubtful; see the notes after them.", "values": {"refractive_index_at_long_wavelengths": 1.59, "electronic_permittivity": 2.52, "refractive_index_at_589_nm": 1.6, "refractive_index_at_589_nm_by_polarisation": {"along b": 1.58, "at 28° from a": 1.6, "at 11° from c": 1.61}, "birefringence_at_long_wavelengths": 0.023, "birefringence_at_589_nm": 0.023, "abbe_number": 88, "onset_of_direct_absorption_at_1_per_μm_eV": 5.06, "onset_above_band_gap_eV": 0.2, "onset_of_direct_absorption_at_10_per_μm_eV": 6.92, "direct_absorption_at_589_nm_per_μm": 0, "efficiency_of_an_ideal_solar_cell_0.5_μm_thick_by_direct_absorption_percent": 0.0}, "structure": {"cell": {"a": 5.053, "b": 8.111, "c": 11.978, "beta": 106.43}, "sites": [["N", "4e", 0.0769, 0.2458, 0.4944], ["H", "4e", 0.004, 0.2367, 0.7743], ["H", "4e", 0.1074, 0.6975, 0.0523], ["H", "4e", 0.1194, 0.1927, 0.5748], ["H", "4e", 0.2806, 0.0523, 0.432], ["H", "4e", 0.3197, 0.1806, 0.2633], ["H", "4e", 0.4876, 0.2243, 0.4926], ["Co", "2a", 0, 0, 0], ["C", "4e", 0.2254, 0.2434, 0.8165], ["C", "4e", 0.2843, 0.1868, 0.4385], ["O", "4e", 0.2454, 0.5617, 0.3894], ["O", "4e", 0.2608, 0.5092, 0.1899], ["O", "4e", 0.341, 0.5527, 0.6476], ["S", "4e", 0.3552, 0.0422, 0.8113]], "relaxed_in": "r²SCAN+rVV10", "starting_structure": "a measured one from the Crystallography Open Database"}, "ground_state": {"method": "r²SCAN+rVV10", "program": "dft", "energy_above_hull_meV_per_atom": 177, "magnetic_order": "antiferromagnetic", "kind_of_order_is_decided_in_this_method": false}, "notes_on_the_results": {"notes": ["Every transition is moved up by 2.97 eV, which makes the least direct gap 4.93 eV, as in HSE06. The band gap in HSE06 is 4.86 eV, and without phonons nothing is absorbed between the two.", "The transition across r²SCAN+rVV10's least direct gap, at the zone-boundary point k = (0.5, 0.5, 0), is forbidden or nearly so: its Kane energy 2|p|²/m is under 0.01 eV. No transition at that point up to 3.0 eV higher has a mean Kane energy of 1 eV.", "Some polarisation reaches 1 per μm at 5.02 eV, but from 5.10 to 6.08 eV none does, and only at 7.84 eV do they all. The first polarisation lies along a and the last along b, 90° apart. In between, the strongest absorption falls back to 0.00 per μm, at 5.44 eV.", "Up to 12 eV, the mean ε₂, smoothed, has peaks of 0.24 at 7.0 eV and 0.65 at 8.7 eV.", "The shift exceeds the gap that it corrects, so the strength of the absorption near the edge is uncertain. Where that absorption is strong, the index is uncertain too, even at long wavelengths. In a magnet one shift for all transitions is crude, and those within an ion's own shell, which colour many such crystals, are missing. Local fields would lower the index and the absorption most for light polarised perpendicular to its chains.", "A weaker band lies below the main absorption, and the onset at 1 per μm may be either's.", "The remaining notes are on the crystal's structure and ground state.", "The magnetic order is undecided, since the lowest states are too close to rank with confidence."]}, "run_times": {"this_property": ["HSE06 single point with band energies (54 atoms, 16 k-points, bands at 4 k-points, spin-polarised): 2.5 min on 16 vCPUs (AMD EPYC).", "r²SCAN+rVV10 single point with independent-particle optics, 2 runs (54 atoms, 84 k-points, spin-polarised): 3.1 min (1 k-point for the optics, 78 empty bands) and 44 min (131 empty bands) on 16 vCPUs (AMD EPYC).", "Together these used 13 vCPU-hours."]}}